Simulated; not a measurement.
{"formula": "La2Si4CN6", "space_group": "Pnma", "property": "elastic stiffness", "method": {"name": "r²SCAN, from the stresses under small strains with the atoms relaxed, at 0 K", "program": "dft", "known_error": "In our tests of r²SCAN on semiconductors and insulators without moments, the bulk modulus was typically 6% from the measured one (167 crystals), and the shear modulus 4%, mostly too high (57)."}, "notes": ["The remaining notes are on the crystal's structure and ground state.", "The gap in r²SCAN is typically 20 to 30% too narrow, by our tests."], "caution": "Some of these results are doubtful; see the notes after them.", "structure": {"cell": {"a": 10.179, "b": 6.014, "c": 10.551}, "sites": [["La", "4c", 0.05, 0.25, 0.1047], ["La", "4c", 0.4089, 0.25, 0.0612], ["Si", "4c", 0.0172, 0.25, 0.7399], ["Si", "4c", 0.2972, 0.25, 0.5758], ["Si", "8d", 0.2275, 0.0037, 0.3305], ["C", "4c", 0.2047, 0.25, 0.7369], ["N", "4c", 0.2693, 0.25, 0.2545], ["N", "4c", 0.4648, 0.25, 0.6069], ["N", "8d", 0.0548, 0.5206, 0.3335], ["N", "8d", 0.2225, 0.51, 0.9871]], "relaxed_in": "r²SCAN", "starting_structure": "a calculated one from the Materials Project"}, "values": {"bulk_modulus_GPa": null, "shear_modulus_GPa": null, "young_modulus_GPa": null, "poisson_ratio": null, "elastically_stable": null, "elastic_constants_GPa": null, "density_g_per_cm3": 5.0}, "ground_state": {"method": "r²SCAN", "program": "dft", "energy_above_hull_meV_per_atom": 0, "magnetic_order": "none"}, "notes_on_the_results": {"notes": ["A strain of about 1% moves atoms by up to 0.32 Å, too far for the stresses to be taken as linear in it, so there are no reliable elastic constants. The crystal is very soft along that motion, or unstable. Atoms of the site N2, counting that element's sites in the structure's order, move furthest, one of them roughly along b, under the strain ε₁ = −1%, ε₄ = −1.5% (x along a and y in the plane of a and b).", "A linear fit to the stresses all the same gives, in GPa, C₁₁ = 269, C₁₂ = 84.3, C₁₃ = 106, C₂₂ = 307, C₂₃ = 89.6, C₃₃ = 365, C₄₄ = 93.5, C₅₅ = 106, C₆₆ = 55.2 (atoms relaxed under strains of about 1%, x along a and y in the plane of a and b). Hill's mean of those gives a bulk modulus of 165 GPa and a shear modulus of 91.5 GPa. These numbers may be far off, and don't count as results."]}, "run_times": {"this_property": ["r²SCAN relaxation in a fixed cell for the elastic constants, 6 runs (52 atoms, 45 k-points): from 44 s (5 steps) to 82 s (8 steps) on 16 vCPUs (AMD EPYC), summing to 6.2 min."]}}